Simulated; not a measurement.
{"formula": "RbWBr6", "space_group": "C2/c", "property": "electric field gradients and quadrupole couplings", "method": {"name": "r²SCAN+U+rVV10 (U = 3 eV on W)", "program": "dft", "known_error": "In our tests on 74 crystals, none a known magnet or with a U, 83 quadrupole couplings lay typically 10% from the measured ones, but small ones can be far off, and in four salts with nearly degenerate d orbitals Fe's Mössbauer splittings were mostly 1.6 to 3 times too large."}, "notes": ["The gradients are for atoms at rest. Vzz is the tensor's principal value of largest size. A coupling is the size of eQVzz/h, for the isotope's tabulated quadrupole moment Q (Stone, IAEA, INDC(NDS)-0833, 2021). A site's number counts its element's sites in the structure's order.", "Spin–orbit coupling is left out, which can move the gradients at and beside W. In our tests it moved some heavy elements' by next to nothing, and Bi's in Bi₂Se₃ by over half.", "We haven't compared a gradient at W with measurement, so the known error doesn't cover it.", "The gradients are those of the magnetic state, whose order, uneven filling of the orbitals or slight distortion can give a site a gradient or an asymmetry that the structure's symmetry forbids. Where it makes a site's atoms differ, the largest is given. An NQR line leaves out the hyperfine field of that order, which would split it.", "The remaining notes are on the crystal's structure and ground state.", "The magnetic orders were compared without spin–orbit coupling, which is strong on W, and can change which is lowest.", "r²SCAN+U+rVV10 can choose the wrong magnetic order, or give one to a crystal that really has none."], "caution": "The crystal's structure or ground state is in some doubt; see the notes after the results.", "values": {"sites": {"Rb": {"Vzz_1e21_V_per_m2": 1.15, "asymmetry": 0.76, "isotope": "87Rb", "quadrupole_coupling_size_MHz": 3.7, "highest_NQR_line_MHz": 2.02}, "W": {"Vzz_1e21_V_per_m2": 25.2, "asymmetry": 0.68}, "Br1": {"Vzz_1e21_V_per_m2": 26.9, "asymmetry": 0.1, "Vzz_axis": "towards a neighbouring W", "isotope": "79Br", "quadrupole_coupling_size_MHz": 201, "highest_NQR_line_MHz": 101}, "Br2": {"Vzz_1e21_V_per_m2": 27.4, "asymmetry": 0.38, "Vzz_axis": "towards a neighbouring W", "isotope": "79Br", "quadrupole_coupling_size_MHz": 205, "highest_NQR_line_MHz": 105}, "Br3": {"Vzz_1e21_V_per_m2": 28.3, "asymmetry": 0.3, "Vzz_axis": "towards a neighbouring W", "isotope": "79Br", "quadrupole_coupling_size_MHz": 211, "highest_NQR_line_MHz": 107}}}, "structure": {"cell": {"a": 12.279, "b": 6.532, "c": 12.557, "beta": 101.43}, "sites": [["Rb", "4e", 0, 0.0852, 0.25], ["W", "4c", 0.25, 0.25, 0], ["Br", "8f", 0.0753, 0.4017, 0.8952], ["Br", "8f", 0.1462, 0.0665, 0.5331], ["Br", "8f", 0.211, 0.4076, 0.1711]], "relaxed_in": "r²SCAN+U+rVV10 (U = 3 eV on W)", "starting_structure": "a guess, made by putting other elements into another crystal's structure, and relaxing or resizing it with learned potentials"}, "ground_state": {"method": "r²SCAN+U+rVV10", "program": "dft", "energy_above_hull_meV_per_atom": 2, "magnetic_order": "ferromagnetic", "kind_of_order_is_decided_in_this_method": false}, "notes_on_the_results": {"notes": ["By Löwdin's projections, Br1's p orbital along the axis of Vzz holds 1.62 electrons, and the two across it 1.85 each on average; Br2's p orbital along the axis of Vzz holds 1.62 electrons, and the two across it 1.86 each on average; Br3's p orbital along the axis of Vzz holds 1.62 electrons, and the two across it 1.87 each on average. These counts move charge from anions to cations, so they compare only between sites with like neighbours, and to about 0.03 electron. In our tests such counts followed large changes of a gradient, but not always those of about 10%.", "The remaining notes are on the crystal's structure and ground state.", "The magnetic order is undecided, since the lowest states are too close to rank with confidence.", "The gap depends on the order: in r²SCAN+U+rVV10 and on the same k-points, another state, with opposed spins and no net moment, has a gap that is 0.20 eV wider.", "The electrons with a U may settle in several states, and this is the lowest that a search found in this cell.", "The gap in r²SCAN+U+rVV10 may be too narrow, but a U on Mo or W can also open a gap in a crystal that is really a metal."]}, "run_times": {"this_property": ["r²SCAN+U+rVV10 single point with electric field gradients (16 atoms, 80 k-points, spin-polarised): 25 s on 16 vCPUs (AMD EPYC).", "r²SCAN+U+rVV10 single point (16 atoms, 80 k-points, spin-polarised): 39 s on 16 vCPUs (AMD EPYC).", "Together these used 17 vCPU-minutes."]}}